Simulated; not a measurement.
{"material": "PtSeTe on MoTeS", "family": "stacked monolayers of transition-metal dichalcogenides", "design": {"first": "MoTeS", "second": "PtSeTe"}, "what": "The band offsets of one monolayer on another. The barrier for an electron is the second sheet's conduction edge less the first's, and for a hole the first's valence edge less the second's. Where a sheet's two faces are of different elements, the one named last faces the other sheet. A polar sheet's free structure may be given either way up. No sheet's stability was tested. Structures are Cartesian, in Å.", "method": "Each free sheet is relaxed in r²SCAN+rVV10 within its structure type, after a rough relaxation in PBEsol. Its band edges against the vacuum are HSE06's, with r²SCAN's shift by spin–orbit coupling. A slightly strained common cell, relaxed in r²SCAN+rVV10, adds the dipole that joining makes. It stands for a twisted or incommensurate stack, on which the spacing and binding depend. The sheets' mixing of states and screening of each other are left out, as are excitons, and an alloy is one ordered cell. All is in VASP, without spin polarisation.", "check_against_measurements": {"summary": "Five measured barriers for electrons, all between dichalcogenides of Mo, W or Pt, were missed by 0.07 eV on average, and the difference between two that share a sheet by 0.13 eV, against 0.29 for predicting no change. Three are differences of excitons' energies that neglect their binding, so are probably too small (Baranowski 2017, Catanzaro 2023, Zhao 2024), one is converted from a valence offset (Li 2021, with Goryca 2019's gaps), and the only one from tunnelling spectra was missed by 0.26 eV (Zhang 2025). No polar sheet, no sheet of Zr, Hf or Pd, and no gap or binding energy was checked.", "properties": {"barrier for electrons": {"bar": "missed, with only five measured junctions and four independent changes, where it asks for six of each (their error in a change was 0.13 eV, against 0.29 for predicting none)", "least_change_taken_as_resolved": "0.3 eV"}}, "failed": {"barrier for holes": "an error in a change of 1.12 eV, against a bar of 0.35 and 1.07 for predicting no change, mostly through three doubtful measurements among nine"}}, "caution": "Some of these results are doubtful; see the notes after them.", "first": {"name": "MoTeS", "formula": "MoTeS", "structure_type": "trigonal prisms, like MoS₂", "edges_against_the_facing_vacuum_eV": {"r2SCAN": {"valence": -6.036, "conduction": -4.918}, "HSE06": {"valence": -6.316, "conduction": -4.807}, "HSE06_with_spin_orbit_shift": {"valence": -6.302, "conduction": -4.812}}, "edges_in_this_cell's_zone": ["0.06 Å⁻¹ from Γ", "K"], "gap_eV": 1.49, "least_direct_gap_eV": 1.747, "vacuum_rise_from_far_to_facing_side_eV": 1.564, "before_relaxing": {"symbols": ["S", "Mo", "Te"], "cell": [[3.1571, 0.0, 0.0], [-1.57855, 2.734129, 0.0], [0.0, 0.0, 17.622371]], "positions": [[-0.0, 1.822753, 7.0], [0.0, 0.0, 8.576602], [-0.0, 1.822753, 10.622371]]}, "relaxed": {"symbols": ["S", "Mo", "Te"], "cell": [[3.353592, 0.0, 0.0], [-1.676796, 2.904296, 0.0], [0.0, 0.0, 17.358721]], "positions": [[-0.0, 1.936197, 7.0], [-0.0, 0.0, 8.468787], [-0.0, 1.936197, 10.358721]]}}, "second": {"name": "PtSeTe", "formula": "PtTeSe", "structure_type": "octahedra, like CdI₂", "edges_against_the_facing_vacuum_eV": {"r2SCAN": {"valence": -4.976, "conduction": -3.849}, "HSE06": {"valence": -5.115, "conduction": -3.682}, "HSE06_with_spin_orbit_shift": {"valence": -4.844, "conduction": -3.713}}, "edges_in_this_cell's_zone": ["Γ", "0.82 Å⁻¹ from Γ"], "gap_eV": 1.131, "least_direct_gap_eV": 1.656, "vacuum_rise_from_far_to_facing_side_eV": -0.883, "before_relaxing": {"symbols": ["Se", "Pt", "Te"], "cell": [[3.6608, 0.0, 0.0], [-1.8304, 3.170346, 0.0], [0.0, 0.0, 17.188142]], "positions": [[-0.0, 2.113564, 7.0], [0.0, 0.0, 8.444454], [1.8304, 1.056782, 10.188142]]}, "relaxed": {"symbols": ["Se", "Pt", "Te"], "cell": [[3.832608, 0.0, 0.0], [-1.916304, 3.319136, 0.0], [0.0, 0.0, 16.727501]], "positions": [[-0.0, 2.212757, 7.0], [-0.0, 0.0, 8.309944], [1.916304, 1.106379, 9.727501]]}}, "alignment": "type II, with electrons in MoTeS and holes in PtSeTe, 0.29 eV apart", "barriers_from_first_into_second_eV": {"electron": 0.846, "hole": -1.204}, "stack": {"principal_strains": [[-0.0051, -0.0051], [0.0052, 0.0052]], "spacing_A": 3.521, "rigid_binding_meV_per_A2": 16.68, "rise_of_second_sheet_by_the_dipole_eV": -0.254, "before_relaxing": {"symbols": ["S", "Mo", "Te", "S", "Mo", "Te", "S", "Mo", "Te", "S", "Mo", "Te", "Se", "Pt", "Te", "Se", "Pt", "Te", "Se", "Pt", "Te"], "cell": [[6.672817, 0.0, 0.0], [-3.336409, 5.778829, 0.0], [0.0, 0.0, 23.578222]], "positions": [[-0.0, 1.926276, 10.358721], [0.0, 0.0, 8.889934], [-0.0, 1.926276, 7.0], [-1.668204, 4.815691, 10.358721], [-1.668204, 2.889415, 8.889934], [-1.668204, 4.815691, 7.0], [3.336408, 1.926276, 10.358721], [3.336408, 0.0, 8.889934], [3.336408, 1.926276, 7.0], [1.668204, 4.815691, 10.358721], [1.668204, 2.889415, 8.889934], [1.668204, 4.815691, 7.0], [1.422136, 2.096277, 16.578222], [0.31, 4.022553, 15.268278], [-0.802136, 2.096276, 13.850721], [4.758544, 0.17, 16.578222], [3.646408, 2.096276, 15.268278], [2.534272, 0.17, 13.850721], [-1.914273, 4.022553, 16.578222], [0.31, 0.17, 15.268278], [2.534272, 4.022552, 13.850721]]}, "relaxed": {"symbols": ["S", "Mo", "Te", "S", "Mo", "Te", "S", "Mo", "Te", "S", "Mo", "Te", "Se", "Pt", "Te", "Se", "Pt", "Te", "Se", "Pt", "Te"], "cell": [[6.672817, 0.0, 0.0], [-3.336409, 5.778829, 0.0], [0.0, 0.0, 23.601664]], "positions": [[0.006262, 1.925555, 10.366946], [-0.000232, -0.000714, 8.899112], [0.00048, 1.92629, 7.0], [-1.669792, 4.812261, 10.376108], [-1.666849, 2.888339, 8.899203], [-1.668325, 4.815564, 7.001111], [3.33821, 1.927304, 10.380926], [3.334327, 0.00099, 8.899038], [3.336695, 1.926602, 7.001485], [1.663277, 4.819562, 10.372683], [1.670026, 2.890773, 8.898552], [1.668277, 4.816046, 7.000673], [1.419432, 2.096282, 16.601664], [0.309561, 4.022568, 15.29851], [-0.8118, 2.097675, 13.89912], [4.759772, 0.168207, 16.601382], [3.645294, 2.095293, 15.307088], [2.537905, 0.174866, 13.891632], [-1.913152, 4.024448, 16.601012], [0.310137, 0.16947, 15.297166], [2.538938, 4.015803, 13.894041]]}}, "notes_on_the_results": {"warnings": ["Whatever its alignment is said to be, the junction has next to no gap, by HSE06's or r²SCAN's edges or at the k-points of the strained stack. Electrons can then cross between the sheets, which the stack's coarse k-mesh counts badly, so the dipole, the barriers and the type of alignment are unreliable."]}, "run_times": ["r²SCAN+rVV10 relaxation of a free sheet in VASP, on 10×10 k-points (3 atoms): 472 s on 16 vCPUs (Intel Xeon).", "r²SCAN and HSE06 bands of a free sheet in VASP, on 18×18 k-points (3 atoms): 262 s on 16 vCPUs (Intel Xeon).", "r²SCAN bands of a free sheet with spin–orbit coupling in VASP, on 36×36 k-points (3 atoms): 470 s on 16 vCPUs (Intel Xeon).", "r²SCAN+rVV10 relaxation of a free sheet in VASP, on 8×8 k-points (3 atoms): 278 s on 16 vCPUs (AMD EPYC).", "r²SCAN and HSE06 bands of a free sheet in VASP, on 12×12 k-points (3 atoms): 87 s on 16 vCPUs (Intel Xeon).", "r²SCAN bands of a free sheet with spin–orbit coupling in VASP, on 24×24 k-points (3 atoms): 518 s on 16 vCPUs (AMD EPYC).", "r²SCAN+rVV10 search for the stack's spacing in VASP, on 3×3 k-points (21 atoms): 273 s on 16 vCPUs (AMD EPYC).", "r²SCAN+rVV10 relaxation of the stack in VASP, on 3×3 k-points (21 atoms): 553 s on 16 vCPUs (AMD EPYC).", "r²SCAN+rVV10 energy and dipole of the stack in VASP, on 3×3 k-points (21 atoms): 229 s on 16 vCPUs (AMD EPYC).", "r²SCAN+rVV10 energy and dipole of the stack's lower sheet in VASP, on 3×3 k-points (12 atoms): 173 s on 16 vCPUs (AMD EPYC).", "r²SCAN+rVV10 energy and dipole of the stack's upper sheet in VASP, on 3×3 k-points (9 atoms): 129 s on 16 vCPUs (AMD EPYC)."]}